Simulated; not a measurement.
{"material": "amorphous SiO₂/largely crystalline HfO₂ with an oxide layer of 75% Ho and 25% Ba", "family": "dipole layers between amorphous silica and largely crystalline hafnia", "design": {"dopant": "Ba", "codopant": "Ho", "share": 75}, "added_cations_1e14_per_cm2": {"Ba": 1.81, "Ho": 5.44}, "method": "Learned potentials made this structure. NEP89 quenched the two films, and PET-MAD relaxed them, and then, with every mass set to 25 u, melted the middle of the stack at 5000 K, held it at 3200 K for 4.5 ps, cooled it to 1400 K in 9 ps and then to 100 K, and relaxed it. r²SCAN in our DFT code at 500 eV (PAW, Γ point, dipole correction) then relaxed it for up to 12 steps, towards 0.12 eV/Å. Atoms tagged 0 stayed where the potentials put them, and those tagged 2 moved as one body. The undoped stacks' and crystalline oxides' values were calculated beforehand in our DFT code, with the same PAW files. A threshold shift is the vacuum step of a blank, which is the same stack with a layer of HfO₂, less this stack's. The learned potential is poor for open 4f shells, so it melted Y in place of Ho, and only the DFT relaxation tells the two apart. There Ho is trivalent, with its 4f electrons held in the core, so their levels are left out of the gap.", "check_against_measurements": "This method missed its check: for six elements, differences between mean shifts were 0.32 V off, where 0.25 was allowed and predicting no change gives 0.44. That supports a large change's direction, and not its size. The other quantities are unchecked. No measured shift was compared for Ba. No measured shift was compared for Ho.", "limits": "There is no silicon channel, gate metal or fixed charge, and the layer was put at the interface by hand. The potentials have no explicit long-range electrostatics. PET-MAD's energies favour large dipoles more than r²SCAN's do, so it probably exaggerates differences between layers. The slab's free faces can set its gap. The melt's height is fixed by an assumed volume for each oxide, which the added thickness mostly repeats.", "note": "This is one small glass. Its step scatters from glass to glass by 0.6 to 1.2 V, depending on the layer, so only the mean of many is a prediction. A state's shares are as our DFT code divides it among the atoms, and another division would give other shares.", "caution": "Some of these results are doubtful; see the notes after them.", "zero_of_the_shifts": "The blank only adds HfO₂ to HfO₂, which should shift nothing, yet its vacuum step lies 0.26 ± 0.05 V from that of the stack with no layer, for an unknown cause. So the zero of these shifts is unsure by about that much, and those from the blank were mostly more negative than the measured ones.", "threshold_shift_of_all_cells_V": {"mean": -0.553, "standard_error": 0.078, "cells": 128, "mean_from_the_stack_with_no_layer": -0.289}, "r2SCAN": {"vacuum_step_hafnia_less_silica_eV": 0.043, "slab_gap_eV": 3.384, "highest_filled_state_shares": {"O": 0.95, "Si": 0.0, "Hf": 0.03, "Ho": 0.01, "Ba": 0.01}, "lowest_empty_state_shares": {"O": 0.6, "Si": 0.39, "Hf": 0.0, "Ho": 0.0, "Ba": 0.01}, "threshold_shift_V": -1.069, "largest_force_left_eV_per_angstrom": 0.227, "dopants": {"Ba": {"effective_coordination_number": 5.18, "oxygen_bond_angstrom": 2.663, "share_of_its_oxygens_on_Si": 0.55, "share_of_its_oxygens_on_Hf": 0.36}, "Ho": {"effective_coordination_number": 5.64, "oxygen_bond_angstrom": 2.275, "share_of_its_oxygens_on_Si": 0.42, "share_of_its_oxygens_on_Hf": 0.58}}, "Si_O_Si_bridges": 41, "oxygens_on_one_Si": 13, "O_O_bonds": 0}, "structure_from_the_learned_potentials": {"cell_angstrom": [10.5, 10.5, 29.0], "elements": "O Si O Si O O O O O O Si O Si O O O O Si O Si O O O Si O O Si O O O O Si Si Si O O Si O Si O O O O O O O Si Si Si O Si O Si Si O Si O O O O Si O Si Si O O O O O O Si O O Hf O O O O O O O Hf O O Hf O O Hf Hf Hf Hf O O O O O Hf O O O O O Hf O Hf Hf Hf O Hf O Hf Hf O O O Hf O Hf Hf O O O O Hf O O O O O O Hf O O Hf O O Hf O O Hf Hf O O O O Ho O Ba O O Ho O Ho O Ba O O O Ho O Ho Ho O", "tags": "1000110001011011010110111001100111110001110011100010011110000100000001001121121222111222111222112121122121211221121121122122122221122211211222111111111111111111111", "positions_angstrom": [[1.09, 3.032, 10.156], [8.499, 0.38, 6.279], [6.005, 5.307, 7.871], [9.253, 5.872, 6.814], [7.135, 1.98, 12.094], [6.823, 3.427, 9.844], [2.183, 1.842, 8.06], [8.112, 10.235, 7.722], [0.698, 2.908, 6.139], [5.075, 5.866, 14.664], [9.8, 2.844, 6.986], [8.844, 6.452, 10.74], [0.979, 1.744, 9.192], [5.594, 0.103, 7.253], [9.624, 1.321, 12.886], [5.756, 8.198, 13.491], [1.512, 9.627, 7.728], [4.705, 6.944, 13.48], [10.091, 1.973, 8.323], [9.884, 6.842, 9.554], [2.526, 4.752, 11.382], [7.318, 10.379, 5.267], [6.297, 10.283, 9.904], [4.143, 4.806, 11.253], [7.362, 10.407, 13.572], [7.854, 5.862, 5.982], [1.434, 7.113, 5.965], [0.582, 5.692, 9.657], [2.582, 8.627, 9.712], [1.994, 0.681, 5.699], [9.397, 4.352, 7.353], [8.998, 5.562, 12.131], [1.154, 9.238, 10.413], [0.504, 1.491, 13.792], [0.79, 3.344, 16.718], [1.871, 0.868, 13.226], [5.011, 2.874, 6.064], [5.503, 6.865, 5.764], [4.252, 7.87, 5.772], [4.625, 6.183, 11.992], [8.984, 6.32, 13.498], [1.007, 0.352, 10.03], [9.069, 6.907, 8.077], [4.816, 9.271, 5.056], [10.458, 8.349, 9.732], [10.351, 4.637, 11.882], [6.732, 3.426, 11.49], [2.5, 8.381, 8.12], [2.096, 2.129, 6.455], [8.59, 2.023, 6.257], [1.013, 4.541, 10.761], [5.71, 4.23, 5.483], [5.738, 3.947, 8.747], [1.559, 3.791, 15.298], [5.142, 3.634, 11.938], [8.055, 1.332, 13.355], [7.658, 4.546, 12.164], [1.685, 7.072, 7.584], [0.053, 6.23, 5.846], [9.991, 10.393, 5.973], [1.025, 9.971, 6.198], [4.478, 4.496, 9.663], [6.66, 10.376, 8.434], [6.28, 5.552, 6.27], [3.852, 8.416, 7.238], [5.303, 1.534, 5.182], [3.381, 3.003, 6.03], [5.571, 2.79, 7.609], [1.128, 8.597, 5.37], [1.226, 8.947, 11.959], [5.718, 0.02, 5.629], [2.946, 6.941, 5.279], [4.638, 2.51, 20.056], [8.149, 9.31, 18.282], [6.441, 9.197, 22.124], [9.764, 8.085, 18.078], [6.242, 0.202, 18.129], [6.438, 3.95, 22.126], [9.835, 0.28, 18.012], [8.191, 3.624, 23.937], [8.19, 8.875, 23.937], [4.688, 5.064, 22.419], [1.219, 2.555, 19.924], [1.206, 0.057, 20.15], [10.069, 1.263, 19.791], [9.939, 9.198, 22.121], [1.197, 1.182, 23.884], [8.189, 10.313, 22.411], [2.95, 1.364, 19.731], [2.937, 6.701, 19.797], [8.184, 4.366, 18.461], [9.942, 1.223, 21.93], [4.691, 1.182, 23.884], [2.937, 3.951, 22.126], [6.815, 2.986, 18.997], [1.203, 7.82, 19.861], [4.691, 10.312, 22.412], [4.625, 10.488, 20.23], [1.188, 3.622, 23.944], [6.486, 8.147, 18.338], [1.275, 5.293, 20.292], [6.44, 6.474, 21.934], [2.939, 7.728, 23.516], [8.201, 5.37, 20.268], [2.939, 2.475, 23.511], [4.822, 3.998, 18.655], [9.94, 2.477, 23.512], [1.637, 5.393, 15.358], [6.243, 9.396, 15.1], [1.185, 8.875, 23.938], [1.19, 5.062, 22.419], [9.954, 6.841, 19.802], [5.01, 0.452, 14.854], [2.942, 1.228, 21.924], [8.183, 0.301, 20.149], [1.291, 4.07, 18.601], [4.685, 3.622, 23.94], [6.459, 6.789, 19.841], [4.714, 9.152, 18.378], [9.943, 3.947, 22.125], [8.183, 1.185, 23.881], [10.078, 5.408, 18.33], [1.196, 6.434, 23.888], [1.188, 10.314, 22.411], [8.228, 7.941, 20.048], [2.944, 6.478, 21.932], [2.938, 9.202, 22.129], [9.939, 6.474, 21.934], [8.192, 6.434, 23.89], [9.506, 2.81, 18.617], [6.288, 1.261, 19.821], [6.438, 1.224, 21.925], [4.691, 8.872, 23.937], [6.441, 7.726, 23.516], [3.136, 0.171, 18.014], [3.044, 7.934, 18.114], [9.94, 7.73, 23.513], [4.689, 5.296, 20.286], [8.26, 4.253, 16.451], [6.438, 2.477, 23.509], [8.192, 5.064, 22.417], [4.69, 6.431, 23.894], [3.05, 2.82, 18.21], [5.311, 3.322, 16.725], [6.377, 5.453, 18.274], [3.938, 1.651, 16.325], [4.813, 8.633, 16.353], [9.781, 6.649, 15.806], [7.849, 9.234, 16.287], [3.285, 7.665, 13.901], [3.179, 6.91, 16.088], [2.943, 3.031, 15.118], [1.191, 9.216, 18.025], [4.669, 7.828, 20.015], [5.011, 0.118, 12.171], [0.466, 3.08, 14.259], [1.429, 8.323, 15.958], [7.869, 2.295, 14.668], [6.524, 4.132, 15.19], [0.214, 0.623, 15.163], [1.696, 9.28, 13.983], [9.5, 2.06, 16.375], [2.995, 5.325, 18.214]]}, "structure_after_r2SCAN": {"cell_angstrom": [10.5, 10.5, 29.0], "elements": "O Si O Si O O O O O O Si O Si O O O O Si O Si O O O Si O O Si O O O O Si Si Si O O Si O Si O O O O O O O Si Si Si O Si O Si Si O Si O O O O Si O Si Si O O O O O O Si O O Hf O O O O O O O Hf O O Hf O O Hf Hf Hf Hf O O O O O Hf O O O O O Hf O Hf Hf Hf O Hf O Hf Hf O O O Hf O Hf Hf O O O O Hf O O O O O O Hf O O Hf O O Hf O O Hf Hf O O O O Ho O Ba O O Ho O Ho O Ba O O O Ho O Ho Ho O", "tags": "1000110001011011010110111001100111110001110011100010011110000100000001001121121222111222111222112121122121211221121121122122122221122211211222111111111111111111111", "positions_angstrom": [[1.081, 3.052, 10.163], [8.499, 0.38, 6.279], [6.005, 5.307, 7.871], [9.253, 5.872, 6.814], [7.381, 1.959, 11.844], [6.907, 3.49, 9.75], [2.183, 1.842, 8.06], [8.112, 10.235, 7.722], [0.698, 2.908, 6.139], [5.551, 5.96, 14.2], [9.8, 2.844, 6.986], [8.851, 6.496, 10.759], [0.974, 1.749, 9.199], [5.594, 0.103, 7.253], [10.082, 1.492, 12.308], [6.318, 8.172, 12.898], [1.512, 9.627, 7.728], [5.182, 7.021, 13.01], [10.091, 1.973, 8.323], [9.888, 6.856, 9.549], [2.583, 4.771, 11.346], [7.318, 10.379, 5.267], [6.284, 10.295, 9.894], [4.201, 4.746, 11.153], [8.077, 10.372, 13.173], [7.854, 5.862, 5.982], [1.434, 7.113, 5.965], [0.58, 5.699, 9.651], [2.555, 8.616, 9.714], [1.994, 0.681, 5.699], [9.397, 4.352, 7.353], [8.98, 5.558, 12.095], [1.122, 9.231, 10.403], [1.024, 1.504, 13.136], [1.483, 3.219, 16.145], [2.35, 0.822, 12.504], [5.011, 2.874, 6.064], [5.503, 6.865, 5.764], [4.252, 7.87, 5.772], [4.868, 6.14, 11.615], [8.78, 6.107, 13.563], [0.992, 0.336, 9.989], [9.069, 6.907, 8.077], [4.816, 9.271, 5.056], [10.438, 8.364, 9.674], [10.398, 4.745, 11.906], [6.807, 3.376, 11.373], [2.5, 8.381, 8.12], [2.096, 2.129, 6.455], [8.59, 2.023, 6.257], [1.048, 4.566, 10.767], [5.71, 4.23, 5.483], [5.738, 3.947, 8.747], [2.328, 3.609, 14.749], [5.213, 3.538, 11.802], [8.556, 1.362, 12.932], [7.68, 4.509, 12.091], [1.685, 7.072, 7.584], [0.053, 6.23, 5.846], [9.991, 10.393, 5.973], [1.025, 9.971, 6.198], [4.406, 4.345, 9.573], [6.66, 10.376, 8.434], [6.28, 5.552, 6.27], [3.852, 8.416, 7.238], [5.303, 1.534, 5.182], [3.381, 3.003, 6.03], [5.571, 2.79, 7.609], [1.128, 8.597, 5.37], [1.108, 8.856, 11.939], [5.718, 0.02, 5.629], [2.946, 6.941, 5.279], [5.342, 2.494, 19.479], [8.958, 9.258, 17.695], [7.159, 9.151, 21.53], [10.503, 8.007, 17.499], [6.691, 0.39, 17.414], [7.156, 3.904, 21.531], [10.594, 0.237, 17.411], [8.909, 3.578, 23.342], [8.909, 8.829, 23.343], [5.407, 5.018, 21.824], [1.906, 2.522, 19.266], [1.918, 0.025, 19.569], [10.771, 1.228, 19.198], [10.657, 9.152, 21.526], [1.915, 1.136, 23.289], [8.907, 10.267, 21.816], [3.655, 1.354, 19.151], [3.663, 6.683, 19.23], [8.89, 4.344, 17.902], [10.661, 1.178, 21.335], [5.409, 1.136, 23.289], [3.655, 3.905, 21.532], [7.481, 3.021, 18.447], [1.908, 7.787, 19.329], [5.409, 10.266, 21.817], [5.337, 10.465, 19.651], [1.906, 3.576, 23.35], [7.21, 8.302, 17.89], [2.011, 5.24, 19.693], [7.158, 6.428, 21.34], [3.657, 7.682, 22.921], [8.942, 5.336, 19.694], [3.657, 2.429, 22.916], [5.57, 4.013, 18.082], [10.658, 2.432, 22.917], [2.481, 5.214, 14.821], [6.929, 9.295, 14.519], [1.903, 8.829, 23.344], [1.908, 5.016, 21.824], [10.686, 6.766, 19.236], [5.638, 0.327, 14.383], [3.66, 1.182, 21.329], [8.864, 0.256, 19.488], [2.064, 4.06, 17.979], [5.404, 3.576, 23.345], [7.186, 6.823, 19.278], [5.39, 9.16, 17.803], [10.661, 3.901, 21.53], [8.901, 1.139, 23.287], [10.824, 5.337, 17.745], [1.914, 6.388, 23.293], [1.906, 10.268, 21.816], [8.995, 7.894, 19.483], [3.662, 6.432, 21.337], [3.656, 9.156, 21.534], [10.657, 6.428, 21.34], [8.91, 6.388, 23.295], [10.101, 2.718, 18.042], [6.97, 1.247, 19.202], [7.156, 1.178, 21.331], [5.409, 8.826, 23.343], [7.159, 7.68, 22.921], [3.805, 0.177, 17.437], [3.728, 7.945, 17.58], [10.658, 7.684, 22.919], [5.409, 5.289, 19.694], [9.051, 4.235, 15.918], [7.156, 2.431, 22.914], [8.91, 5.018, 21.822], [5.408, 6.385, 23.299], [3.808, 2.84, 17.64], [6.047, 3.478, 16.133], [7.135, 5.525, 17.688], [4.888, 1.641, 15.918], [5.539, 8.506, 15.832], [10.603, 6.493, 15.304], [8.526, 9.179, 15.759], [3.811, 7.831, 13.427], [3.86, 6.893, 15.599], [3.628, 2.697, 14.593], [1.908, 9.188, 17.564], [5.372, 7.81, 19.445], [4.988, 0.447, 12.025], [1.214, 3.064, 13.632], [2.063, 8.282, 15.516], [8.464, 2.342, 14.23], [7.334, 4.418, 14.653], [0.765, 0.62, 14.502], [2.176, 9.358, 13.676], [10.134, 2.046, 15.845], [3.708, 5.354, 17.602]]}, "notes_on_the_results": {"known_limit": "Where our DFT code holds a lanthanide's 4f shell in the core, it uses pslibrary's PAW files with an added f projector. That projector was set by agreement with VASP, so a repeat in VASP isn't wholly independent. "}, "run_times": ["melt and quench of 2 cells with the learned potential PET-MAD, 64 runs (163 atoms): 2,783 to 5,676 s each on 4 vCPUs (AMD EPYC, Intel Xeon).", "r²SCAN relaxation in our DFT code, 128 runs (163 atoms): 131 to 1,271 s each on 16 vCPUs (AMD EPYC, Intel Xeon).", "HSE06 single point in our DFT code, 4 runs (163 atoms): 660 to 1,453 s each on 16 vCPUs (Intel Xeon)."]}